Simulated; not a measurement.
{"fragment": "CH3CH(CH3)NC(CH3)N", "formula": "C5H10N2", "face": "CoAl(110)", "about": "Part of a network of reactions for the thermal atomic layer deposition of CoAl on itself. The slab was cut from the crystal at rev-vdW-DF2's lattice (a = 2.839 Å), and is 6.2 Å thick, with its lowest 50% of atoms held and Al and Co outermost. It's the face that NiAl and RhAl have lowest in rev-vdW-DF2, and its surface energy is 5% above that of CoAl's own lowest, (210), at the middle of the film's range of chemical potentials. In rev-vdW-DF2's tests of this slab with Cl, CO and an adatom, a finer k-mesh than the energies' moved an energy of adsorption by up to 0.02 eV (0.8%), a wider cell (where the site was the same) by 0.006 eV (0.3%), and more held layers by 0.04 eV (1.9%), where the percentages are of those energies' mean size. The clean slab has no moment in rev-vdW-DF2, but r²SCAN+rVV10 has a magnetic state that is 41 meV an atom lower, which isn't used.", "method": "Plane-wave PAW DFT. rev-vdW-DF2 made the structures and vibrations, from starts that learned potentials proposed, and r²SCAN+rVV10, optB88-vdW and RPBE are single points on those structures. optB88-vdW is close kin to rev-vdW-DF2, so their agreement shows little, and RPBE has no dispersion, so it binds large fragments too weakly. A star marks what is adsorbed. Each fragment is alone in its cell on a clean face, where a film that grows is crowded and rough. Energies are electronic, with no zero-point energy unless they say so. The slab is Al32Co32, with its lowest 32 atoms held, in a cell of 0.91 nm² by 25 Å, with a dipole correction. Its k-mesh is 2×2 shifted for structures and 3×3 shifted for energies, which are extrapolated from a Gaussian smearing of 0.2 eV. Each energy had a search for lower electronic states. rev-vdW-DF2's also tested for a magnet, and the other methods have spin only where it found one. Free molecules and solids were relaxed in rev-vdW-DF2 too, in cells and meshes of their own, and each method has one cutoff for them and the slab. Atoms count as bonded within 1.22 times the sum of their covalent radii plus 0.1 Å, and hollows of different stacking aren't told apart. Wavenumbers are with the slab held still, so by the reduced mass the stretch of a bond to one of its atoms is too low, by up to about half where that atom is much the lighter.", "search": "The learned potential PET-MAD relaxed 112 starts, which were made by docking it at random sites. It then tried 96 changes to the lowest. Another learned potential relaxed 144 more starts. DFT relaxed 5 of the proposed structures.", "known_errors": ["Against 9 binding energies of H, O and small molecules on Ru, Rh and Ir, derived from measurements, the mean absolute error was 0.33 eV (29% of the mean size) in rev-vdW-DF2, 0.49 (43%) in r²SCAN+rVV10, 0.33 (29%) in optB88-vdW and 0.29 (25%) in RPBE. In rev-vdW-DF2, all of them were too strong. RPBE's error is mostly that of NH₃ and two alkanes, which it binds too weakly or not at all. In rev-vdW-DF2, 7 differences between them of over 0.2 eV (0.61 on average) were 25% off, and 100% had the right sign. So rev-vdW-DF2 missed our pass mark (0.2 eV and 25%, with differences under 50% off and 85% right in sign). Trends between faces are barely tested. No measured case had a halogen, a precursor or a large ligand, or was on Mo or a compound.", "A random 75 early fragments were searched again, about three times as hard and from another seed. In rev-vdW-DF2 that found a state over 0.1 eV lower (3% of a mean formation energy) in 6 of them, by at most 0.8 eV. The larger ones among them had had about 50 to 65 starts on PET-MAD, where later ones have 112."], "first_starts_that_became_something_else_on_PET-MAD": {"cyclo[C(CH3)N(CH(CH3)2)N]*": 1}, "formation_energy_eV": {"reaction": "5 CH4(g) + 2 NH3(g) → CH3CH(CH3)NC(CH3)N* + 8 H2(g)", "rev-vdW-DF2": 3.15, "r²SCAN+rVV10": 3.78, "optB88-vdW": 2.96, "RPBE": 5.43, "range": "2.47 eV, 64% of their mean size (0.82 eV without RPBE)", "signs": "agree"}, "in_rev-vdW-DF2": {"bonded": "N to 1 Al and 2 Co; N to 1 Al", "bonds_to_the_slab_Å": {"N6–Al(s)": [1.89], "N6–Co(s)": [1.94, 1.98], "N7–Al(s)": [2.02]}, "own_bonds_Å": {"C1–C5": 1.5, "C5–N6": 1.37, "C5–N7": 1.32, "N7–C8": 1.47, "C8–C10": 1.53, "C8–C14": 1.53}, "bader_charge_e": -1.32, "bader_charges_e": {"C1": 0.02, "C5": 1.0, "N6": -1.46, "N7": -1.33, "C8": 0.36, "C10": 0.01, "C14": 0.02}, "work_function_eV": {"clean": 5.0, "with_it": 3.83}, "d_band_centre_of_the_bonded_atoms_when_clean_eV": -0.72, "largest_move_of_a_slab_atom_Å": 0.42, "poses_and_their_eV_above_it_on_the_structures_mesh": [["N to 1 Al and 2 Co; N to 1 Al", 0.0], ["C to 1 Co; N to 1 Al and 2 Co; N to 1 Al and 1 Co", 0.14], ["C to 1 Co; N to 1 Al and 2 Co; N to 1 Al", 0.39]], "structure_Å": "C1 0.00 0.00 3.43; H2 -1.01 0.23 3.08; H3 0.33 0.83 4.07; H4 -0.02 -0.92 4.03; C5 0.92 -0.11 2.24; N6 0.53 0.49 1.08; N7 2.10 -0.72 2.27; C8 2.66 -1.28 3.51; H9 2.15 -0.81 4.37; C10 2.43 -2.79 3.57; H11 2.94 -3.29 2.73; H12 1.36 -3.04 3.49; H13 2.82 -3.20 4.51; C14 4.14 -0.93 3.59; H15 4.58 -1.34 4.51; H16 4.30 0.16 3.57; H17 4.69 -1.37 2.73; Al(s) -0.81 1.40 0.11; Co(s) 0.22 -0.99 -0.21; Co(s) 1.79 1.20 -0.20; Al(s) 2.73 -1.06 0.39"}, "run_times": ["a search for a fragment's poses with the learned potential PET-MAD (81 atoms): 586 s on 16 vCPUs (AMD EPYC).", "relaxations with a learned potential, and not DFT (81 atoms): 24 s on one shared H100.", "rev-vdW-DF2 relaxation of a slab, 6 runs (64 to 81 atoms): 17 to 209 s each on 16 vCPUs (AMD EPYC).", "rev-vdW-DF2 single point on a slab, with a search for lower electronic states, 3 runs (64 to 81 atoms): 11 to 1,575 s each on 16 vCPUs (AMD EPYC, Intel Xeon).", "r²SCAN+rVV10 single point on a slab, with a search for lower electronic states, 2 runs (64 to 81 atoms): 66 to 87 s each on 16 vCPUs (AMD EPYC).", "optB88-vdW single point on a slab, with a search for lower electronic states, 2 runs (64 to 81 atoms): 23 to 45 s each on 16 vCPUs (AMD EPYC).", "RPBE single point on a slab, with a search for lower electronic states, 2 runs (64 to 81 atoms): 18 to 21 s each on 16 vCPUs (AMD EPYC).", "rev-vdW-DF2 force constants of an adsorbate by finite differences in the DFT code, 3 runs (81 atoms): 350 to 437 s each on 16 vCPUs (AMD EPYC)."]}